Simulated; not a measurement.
{"formula": "Li4PbGeO6", "space_group": "C2", "property": "electric field gradients and quadrupole couplings", "method": {"name": "r²SCAN", "program": "dft", "known_error": "In our tests on 74 crystals, 83 quadrupole couplings of various elements lay typically 10% from the measured ones, and within 25% four times in five, though small ones can be far off."}, "notes": ["The gradients are for atoms at rest. Vzz is the tensor's principal value of largest size. A coupling is the size of eQVzz/h, for the isotope's tabulated quadrupole moment Q (Stone, IAEA, INDC(NDS)-0833, 2021). A site's number counts its element's sites in the structure's order.", "Spin–orbit coupling is left out, which can move the gradients at and beside Pb. In our tests it moved some heavy elements' by next to nothing, and Bi's in Bi₂Se₃ by over half.", "We haven't compared a gradient at Pb with measurement, so the known error doesn't cover it.", "The remaining notes are on the crystal's structure and ground state.", "The gap in r²SCAN is typically 20 to 30% too narrow, by our tests."], "values": {"sites": {"Li1": {"Vzz_1e21_V_per_m2": -0.148, "asymmetry": 0.54, "Vzz_axis": "towards a neighbouring O", "isotope": "7Li", "quadrupole_coupling_size_MHz": 0.143, "highest_NQR_line_MHz": 0.075}, "Li2": {"Vzz_1e21_V_per_m2": -0.128, "asymmetry": 0.61, "Vzz_axis": "towards a neighbouring O", "isotope": "7Li", "quadrupole_coupling_size_MHz": 0.123, "highest_NQR_line_MHz": 0.065}, "Li3": {"Vzz_1e21_V_per_m2": 0.14, "asymmetry": 0.65, "Vzz_axis": "at 81° to its shortest bond (to O)", "isotope": "7Li", "quadrupole_coupling_size_MHz": 0.135, "highest_NQR_line_MHz": 0.072}, "Li4": {"Vzz_1e21_V_per_m2": 0.02, "asymmetry": 0.63, "Vzz_axis": "at 48° to its shortest bond (to O)", "isotope": "7Li", "quadrupole_coupling_size_MHz": 0.02, "highest_NQR_line_MHz": 0.01}, "Pb": {"Vzz_1e21_V_per_m2": 12.2, "asymmetry": 0.15}, "Ge": {"Vzz_1e21_V_per_m2": -0.69, "asymmetry": 0.39, "isotope": "73Ge", "quadrupole_coupling_size_MHz": 3.27, "highest_NQR_line_MHz": 0.538}, "O1": {"Vzz_1e21_V_per_m2": -6.97, "asymmetry": 0.65, "isotope": "17O", "quadrupole_coupling_size_MHz": 4.31, "highest_NQR_line_MHz": 1.21}, "O2": {"Vzz_1e21_V_per_m2": -7.21, "asymmetry": 0.61, "isotope": "17O", "quadrupole_coupling_size_MHz": 4.46, "highest_NQR_line_MHz": 1.26}, "O3": {"Vzz_1e21_V_per_m2": -7.26, "asymmetry": 0.66, "isotope": "17O", "quadrupole_coupling_size_MHz": 4.49, "highest_NQR_line_MHz": 1.26}}}, "structure": {"cell": {"a": 5.214, "b": 9.195, "c": 5.137, "beta": 108.38}, "sites": [["Li", "2a", 0, 0, 0], ["Li", "2a", 0, 0.2935, 0], ["Li", "2a", 0, 0.6214, 0], ["Li", "2b", 0, 0.4724, 0.5], ["Pb", "2b", 0, 0.8069, 0.5], ["Ge", "2b", 0, 0.1384, 0.5], ["O", "4c", 0.228, 0.1393, 0.2725], ["O", "4c", 0.2191, 0.9893, 0.7319], ["O", "4c", 0.2225, 0.2836, 0.7317]], "relaxed_in": "r²SCAN", "starting_structure": "a calculated one from the Open Quantum Materials Database"}, "ground_state": {"method": "r²SCAN", "program": "dft", "energy_above_hull_meV_per_atom": 24, "magnetic_order": "none"}, "run_times": {"this_property": ["r²SCAN single point with electric field gradients (12 atoms, 336 k-points): 15 s on 4 vCPUs (AMD EPYC)."]}}